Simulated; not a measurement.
{"material": "amorphous B₃₉H₃₇N₂₄ at 2.572 g/cm³", "family": "covalent amorphous films", "design": {"base": "B", "second": "H", "second_percent": 37, "third": "N", "third_percent": 24, "fourth": null, "fourth_percent": 0, "packing": 103}, "nominal_atomic_percent": {"B": 39.0, "H": 37.0, "N": 24.0}, "method": "One cell of this glass, which learned potentials quenched from the melt and DFT then relaxed. One cell's values scatter about the glass's. Springs hindered gas molecules from forming while it was hot, and where there is Si they also hinder any O from bonding to C or H. The density is an input. So fast a quench leaves far more dangling bonds than a real film has, and the composition may really crystallise or unmix. VASP then calculated the cells in r²SCAN+rVV10 at one k-point, without spin. A cell counts as relaxed if no force is over 0.15 eV/Å. A learned potential proposes how the ions follow a strain or a field, and directions in which it slides are pinned. That can leave one cell's modulus a fifth too high. The moduli are Voigt's averages, an upper bound. Neighbours are counted within 0.4 Å of the sum of their covalent radii but not across four-membered rings, and their means are over the atoms other than hydrogen. The mean bond length averages each kind of bond's median, and leaves out bonds to hydrogen. The formation energy is from the elements' crystals and molecules, whose runs had their own cutoff and k-meshes, with no correction. The electrons' responses are plain r²SCAN's. The spectrum is of independent electrons on a finer mesh, with the empty bands raised by HSE06's shift. The index is at 633 nm, from ε∞ in a finite field, with that spectrum's dispersion. A defect's absorption can pull a cell's index below √ε∞.", "check_against_measurements": {"summary": "Against measurements on deposited films, at their measured densities, this method's mean error, and its root-mean-square error in a change, were: Young's modulus 15% high and 31% (9 cases, and 4 with no value); index 31% high and 76% (10 cases, and 7 with no value); dielectric constant κ 4% low and 23% (13 cases, and 1 with no value). Over amorphous materials of all sorts, they were 1% high and 2% for 50 bond lengths, and 1% high and 13% for 53 coordination numbers. The index did no better than predicting no change. No formation energy or thermal conductivity was compared.", "properties": {"Young's modulus": {"bar": "missed, with an error in a change of 31%, against a bar of 22% and 143% for predicting no change", "least_change_taken_as_resolved": "37%"}, "dielectric constant κ": {"bar": "missed, with an error in a change of 23%, against a bar of 15% and 40% for predicting no change", "least_change_taken_as_resolved": "27%"}, "mean bond length": {"bar": "missed, with an error in a change of 2.7% among films, against a bar of 2% and 22% for predicting no change", "least_change_taken_as_resolved": "4%"}, "mean coordination number": {"bar": "missed, with an error in a change of 13% (15% among films), against a bar of 10% and 69% for predicting no change", "least_change_taken_as_resolved": "17%"}}, "failed": {"refractive index": "an error in a change of 76%, against a bar of 3.5% and 18% for predicting no change"}}, "atoms_in_the_cell": {"B": 53, "H": 50, "N": 33}, "density_g_per_cm3": 2.572, "youngs_modulus_gpa": 368.44, "mean_coordination": 4.267, "mean_bond_length_angstrom": 1.58, "formation_energy_ev_per_atom": -0.274, "pressure_gpa": 34.796, "static_dielectric_constant": 6.968, "refractive_index": 2.607, "bulk_modulus_gpa": 286.668, "shear_modulus_gpa": 143.273, "electronic_dielectric_constant": 5.357, "hse06_gap_between_levels_at_gamma_ev": 1.95, "failures": [], "structure_from_the_learned_potential": {"cubic_cell_side_angstrom": 8.883, "positions_angstrom": {"B": [[5.117, 3.788, 8.12], [8.762, 6.343, 0.672], [4.968, 6.617, 2.6], [1.908, 7.707, 0.248], [7.63, 1.522, 2.562], [6.468, 0.043, 4.863], [5.872, 3.503, 3.493], [8.843, 1.033, 1.562], [1.968, 3.691, 3.363], [4.987, 7.584, 7.247], [3.331, 5.732, 7.05], [7.354, 2.65, 3.986], [5.216, 2.565, 4.735], [7.203, 5.716, 1.846], [4.566, 6.802, 5.02], [6.542, 2.086, 1.301], [7.787, 1.077, 4.336], [6.346, 0.505, 1.862], [1.623, 1.379, 4.21], [8.299, 8.624, 0.772], [5.896, 7.345, 0.658], [6.526, 7.162, 6.716], [0.323, 4.282, 1.797], [8.421, 1.37, 8.721], [0.395, 1.241, 6.398], [6.94, 0.031, 3.301], [7.063, 3.232, 2.375], [6.534, 1.668, 5.342], [5.037, 1.512, 1.752], [1.234, 1.836, 2.051], [6.095, 5.054, 4.02], [4.631, 2.323, 3.165], [1.392, 5.477, 5.611], [5.097, 4.515, 6.059], [8.206, 3.938, 6.638], [2.622, 1.346, 0.685], [7.963, 6.336, 5.898], [5.053, 0.897, 4.87], [5.134, 0.564, 3.167], [2.862, 3.465, 5.596], [3.769, 2.348, 6.7], [4.002, 0.814, 6.193], [7.66, 5.752, 8.46], [1.492, 5.228, 8.643], [4.015, 8.843, 8.615], [0.426, 6.714, 3.827], [5.431, 3.177, 1.92], [2.732, 6.198, 3.797], [2.936, 2.914, 0.256], [7.073, 7.35, 3.84], [3.79, 8.642, 3.707], [8.88, 7.897, 7.57], [6.676, 3.457, 8.271]], "H": [[5.328, 5.753, 7.609], [1.065, 2.953, 7.066], [3.354, 7.173, 1.691], [0.616, 5.307, 7.865], [2.066, 0.395, 7.67], [7.074, 4.937, 4.652], [2.0, 8.29, 4.416], [0.682, 2.973, 5.529], [2.11, 3.862, 7.488], [2.554, 2.558, 6.568], [1.637, 5.931, 1.709], [6.438, 1.363, 8.376], [4.142, 4.95, 4.405], [6.8, 8.215, 5.977], [0.218, 5.66, 3.291], [2.336, 1.238, 1.951], [0.158, 8.752, 1.952], [1.006, 3.342, 8.645], [6.233, 4.313, 6.138], [5.957, 3.236, 7.207], [4.961, 4.054, 1.313], [3.494, 2.5, 3.146], [2.122, 8.096, 2.327], [3.826, 0.053, 1.65], [7.32, 3.63, 5.942], [5.167, 7.56, 1.855], [1.777, 6.775, 7.448], [6.519, 6.218, 5.871], [4.013, 6.692, 0.094], [0.389, 2.156, 8.596], [5.682, 0.68, 7.346], [8.613, 4.83, 4.83], [8.273, 3.332, 4.254], [2.979, 0.233, 6.135], [7.475, 0.478, 7.056], [3.151, 7.716, 6.249], [4.5, 5.752, 1.934], [7.723, 8.019, 2.907], [0.317, 8.675, 4.924], [3.381, 4.774, 2.43], [4.613, 1.938, 8.482], [5.702, 5.238, 0.481], [5.501, 7.544, 4.974], [3.326, 3.431, 1.232], [1.525, 1.035, 6.659], [0.578, 7.542, 2.986], [8.138, 6.613, 1.812], [6.728, 1.883, 6.48], [0.995, 1.384, 3.149], [0.912, 7.753, 6.79]], "N": [[0.289, 2.764, 6.466], [2.464, 0.104, 8.565], [8.183, 7.104, 4.722], [2.029, 2.836, 4.513], [4.022, 0.803, 0.981], [7.828, 4.375, 1.943], [3.866, 6.994, 6.353], [6.359, 6.237, 3.081], [7.716, 4.368, 7.964], [6.412, 5.962, 0.557], [7.817, 6.864, 7.318], [1.659, 6.503, 4.694], [3.898, 7.119, 3.666], [4.789, 0.21, 7.335], [1.21, 3.266, 2.241], [4.345, 3.281, 5.682], [7.038, 2.064, 8.792], [0.284, 0.823, 4.926], [4.627, 5.035, 7.461], [2.379, 6.366, 8.173], [0.938, 5.437, 1.14], [0.391, 7.663, 0.148], [4.916, 5.396, 4.895], [8.423, 0.488, 7.409], [2.487, 0.202, 4.016], [4.64, 7.454, 8.756], [2.41, 7.469, 1.59], [6.831, 8.421, 0.813], [4.109, 2.738, 8.143], [1.909, 3.8, 8.492], [2.761, 4.916, 3.22], [8.845, 5.089, 5.81], [2.496, 4.795, 6.178]]}}, "structure_relaxed_by_dft": {"cubic_cell_side_angstrom": 8.883, "positions_angstrom": {"B": [[5.069, 3.795, 8.179], [8.771, 6.351, 0.599], [4.935, 6.585, 2.573], [1.933, 7.693, 0.215], [7.692, 1.51, 2.546], [6.466, 0.225, 4.84], [5.959, 3.468, 3.592], [0.004, 1.03, 1.517], [1.959, 3.68, 3.359], [5.002, 7.603, 7.211], [3.315, 5.769, 7.036], [7.555, 2.699, 3.934], [5.169, 2.687, 4.826], [7.191, 5.699, 1.821], [4.583, 6.788, 5.0], [6.545, 2.069, 1.33], [7.866, 1.134, 4.336], [6.384, 0.485, 1.879], [1.648, 1.37, 4.228], [8.313, 8.62, 0.737], [5.907, 7.329, 0.619], [6.499, 7.009, 6.762], [0.325, 4.297, 1.771], [8.355, 1.374, 8.689], [0.416, 1.264, 6.413], [7.018, 0.023, 3.317], [7.088, 3.244, 2.408], [6.607, 1.88, 5.266], [5.06, 1.477, 1.816], [1.277, 1.85, 2.012], [6.093, 5.033, 4.032], [4.681, 2.173, 3.314], [1.37, 5.51, 5.618], [5.075, 4.538, 6.106], [8.199, 3.934, 6.612], [2.621, 1.318, 0.743], [7.97, 6.296, 5.882], [5.037, 1.075, 4.836], [5.236, 0.421, 3.239], [2.82, 3.499, 5.622], [3.713, 2.367, 6.76], [4.004, 0.856, 6.193], [7.632, 5.721, 8.445], [1.484, 5.236, 8.618], [4.041, 8.868, 8.608], [0.392, 6.726, 3.826], [5.443, 3.113, 2.0], [2.697, 6.178, 3.79], [2.91, 2.924, 0.325], [7.044, 7.264, 3.826], [3.791, 8.558, 3.666], [8.876, 7.93, 7.526], [6.62, 3.459, 8.299]], "H": [[5.267, 5.743, 7.73], [1.039, 2.985, 7.122], [3.313, 7.065, 1.66], [0.624, 5.283, 7.833], [2.085, 0.403, 7.671], [7.071, 4.961, 4.66], [2.012, 8.266, 4.362], [0.734, 2.993, 5.563], [2.128, 3.847, 7.518], [2.498, 2.537, 6.59], [1.61, 5.978, 1.687], [6.35, 1.357, 8.415], [4.118, 4.948, 4.415], [6.628, 8.438, 5.833], [0.19, 5.67, 3.278], [2.384, 1.221, 2.02], [0.137, 8.722, 1.885], [0.985, 3.37, 8.641], [6.205, 4.351, 6.207], [5.903, 3.175, 7.274], [4.89, 4.024, 1.553], [3.539, 2.374, 3.23], [2.179, 8.121, 2.3], [3.835, 8.857, 1.625], [7.366, 3.597, 5.855], [5.128, 7.545, 1.841], [1.755, 6.798, 7.412], [6.525, 6.069, 5.937], [4.029, 6.712, 0.073], [0.291, 2.209, 8.667], [5.71, 0.713, 7.311], [8.633, 4.791, 4.819], [8.49, 3.364, 4.164], [2.993, 0.248, 6.097], [7.481, 0.498, 6.99], [3.183, 7.777, 6.224], [4.448, 5.756, 1.86], [7.702, 8.0, 2.88], [0.347, 8.667, 4.967], [3.375, 4.76, 2.452], [4.588, 1.956, 8.542], [5.749, 5.157, 0.432], [5.576, 7.42, 4.888], [3.318, 3.462, 1.285], [1.539, 1.05, 6.7], [0.542, 7.592, 3.01], [8.122, 6.598, 1.788], [6.808, 1.969, 6.416], [1.038, 1.338, 3.124], [0.912, 7.782, 6.745]], "N": [[0.305, 2.776, 6.482], [2.493, 0.117, 8.566], [8.121, 7.087, 4.71], [2.019, 2.843, 4.52], [4.042, 0.78, 1.028], [7.829, 4.379, 1.908], [3.88, 7.027, 6.327], [6.321, 6.195, 3.046], [7.667, 4.353, 7.925], [6.406, 5.949, 0.535], [7.823, 6.919, 7.242], [1.623, 6.526, 4.682], [3.883, 7.061, 3.646], [4.821, 0.236, 7.305], [1.192, 3.27, 2.243], [4.285, 3.33, 5.755], [6.979, 2.05, 8.796], [0.331, 0.813, 4.954], [4.587, 5.041, 7.484], [2.357, 6.401, 8.15], [0.929, 5.453, 1.113], [0.395, 7.673, 0.09], [4.906, 5.377, 4.899], [8.414, 0.517, 7.389], [2.526, 0.182, 3.987], [4.649, 7.474, 8.725], [2.389, 7.437, 1.582], [6.843, 8.405, 0.814], [4.06, 2.736, 8.195], [1.908, 3.798, 8.517], [2.747, 4.895, 3.24], [8.838, 5.083, 5.8], [2.469, 4.83, 6.185]]}}, "run_times": ["melt and quenches on learned NEPs in LAMMPS, and an anneal on PET-MAD-S 1.6, 6 runs (134 to 138 atoms): 5,351 to 5,568 s each on 4 vCPUs (Intel Xeon).", "r²SCAN+rVV10 relaxation in VASP, 6 runs (134 to 138 atoms): 456 to 1,006 s each on 16 vCPUs (AMD EPYC, Intel Xeon).", "r²SCAN response to a field in VASP, 4 runs (134 to 138 atoms): 440 to 648 s each on 16 vCPUs (AMD EPYC, Intel Xeon).", "r²SCAN+rVV10 force constants in VASP, 4 runs (134 to 138 atoms): 683 to 811 s each on 16 vCPUs (AMD EPYC, Intel Xeon).", "r²SCAN+rVV10 elastic constants in VASP, 6 runs (134 to 138 atoms): 598 to 942 s each on 16 vCPUs (AMD EPYC, Intel Xeon).", "HSE06 levels in VASP, 4 runs (134 to 138 atoms): 65 to 89 s each on 16 vCPUs (AMD EPYC, Intel Xeon).", "r²SCAN optical spectrum in VASP, 4 runs (134 to 138 atoms): 219 to 504 s each on 16 vCPUs (AMD EPYC, Intel Xeon)."]}